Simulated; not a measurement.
{"formula": "CsZn4Sb3O12", "space_group": "R3", "property": "refractive index and optical absorption", "method": {"name": "r²SCAN by independent particles, moved to HSE06's gap, without excitons, local fields, phonons or spin–orbit coupling", "program": "dft", "known_error": "In our tests on 54 crystals with direct gaps over 1.2 eV, it missed the refractive index measured below the gap by 3% on average, while Abbe numbers were about a quarter too high, and absorption near the edge was often only half the measured."}, "notes": ["The onsets share the error of HSE06's gap. In our tests on 31 oxides and halides of Zn, Cd, Ga, In, Ge, Sn or Sb, HSE06's gap was nearly always narrower than the measured one, by 0.55 eV on average.", "The remaining notes are on the crystal's structure and ground state.", "The gap of an oxide of Zn, Cd, In or tetravalent Sn in r²SCAN is often half the real one."], "values": {"refractive_index_at_long_wavelengths": 1.9, "electronic_permittivity": 3.62, "refractive_index_at_589_nm": 1.94, "birefringence_at_long_wavelengths": 0.005, "birefringence_at_589_nm": 0.005, "abbe_number": 31, "onset_of_direct_absorption_at_1_per_μm_eV": 3.77, "onset_above_band_gap_eV": 0.24, "onset_of_direct_absorption_at_10_per_μm_eV": 4.78, "direct_absorption_at_589_nm_per_μm": 0, "efficiency_of_an_ideal_solar_cell_0.5_μm_thick_by_direct_absorption_percent": 0.3}, "structure": {"cell": {"a": 11.005, "c": 7.337}, "sites": [["Cs", "3a", 0, 0, 0.0003], ["Zn", "3a", 0, 0, 0.4889], ["Zn", "9b", 0.1147, 0.3638, 0.8996], ["Sb", "9b", 0.0189, 0.5737, 0.1427], ["O", "9b", 0.0145, 0.6076, 0.6427], ["O", "9b", 0.0546, 0.181, 0.3448], ["O", "9b", 0.1185, 0.3774, 0.6319], ["O", "9b", 0.1792, 0.6977, 0.3105]], "relaxed_in": "r²SCAN", "starting_structure": "a guess, made by putting other elements into another crystal's structure, and relaxing or resizing it with learned potentials"}, "ground_state": {"method": "r²SCAN", "program": "dft", "energy_above_hull_meV_per_atom": 1, "magnetic_order": "none"}, "notes_on_the_results": {"notes": ["Every transition is moved up by 1.17 eV, which makes the least direct gap 3.74 eV, as in HSE06. The band gap in HSE06 is 3.53 eV, and without phonons nothing is absorbed between the two.", "The transition across r²SCAN's least direct gap, at Γ, is allowed: its Kane energy 2|p|²/m is 1.88 eV, as a mean over polarisations (2.8 across c and 0.00 along c). That is summed over the 2 transitions within about 0.03 eV of the lowest. Another strong transition lies only 0.03 eV higher, and isn't counted.", "The polarisations' onsets lie close together: their spread, from where one reaches 1 per μm to where all do, is 0.02 eV.", "Up to 11 eV, the mean ε₂, smoothed by 0.1 eV, has a peak of 2.0 at 6.8 eV."]}, "run_times": {"this_property": ["HSE06 single point with band energies (20 atoms, 32 k-points, bands at 1 k-point): 23 s on 16 vCPUs (AMD EPYC).", "r²SCAN single point with independent-particle optics (20 atoms, 4×4×4 k-mesh, 144 bands, k·p interpolation between the k-points): 50 s on 4 vCPUs (AMD EPYC).", "r²SCAN single point with independent-particle optics (20 atoms, 4×4×4 k-mesh, 1 k-point for the optics, 31 empty bands): 39 s on 4 vCPUs (Intel Xeon).", "Together these used 12 vCPU-minutes."]}}